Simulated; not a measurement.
{"formula": "AgSbS2", "space_group": "Pnma", "property": "band gap under pressure", "method": {"name": "r²SCAN, from cells of slightly less and more volume with the shape and atoms relaxed, at 0 K", "program": "dft", "known_error": "In our tests of r²SCAN on nine mostly stiff crystals without moments, the gap's dE/d ln V was on average 1.0 eV from the measured one and its dE/dP 7 meV per GPa, though a soft crystal's error per GPa can be many times that."}, "notes": ["The slopes leave out spin–orbit coupling, which can change them.", "The remaining notes are on the crystal's structure and ground state.", "r²SCAN puts Cu's and Ag's filled d levels too high, so such a compound's gap is typically 0.6 to 1.1 eV too narrow, and can close."], "caution": "Some of these results are doubtful; see the notes after them.", "structure": {"cell": {"a": 6.287, "b": 3.887, "c": 15.646}, "sites": [["Ag", "4c", 0.2281, 0.25, 0.1765], ["Sb", "4c", 0.2496, 0.25, 0.9396], ["S", "4c", 0.1336, 0.25, 0.5817], ["S", "4c", 0.3217, 0.25, 0.3335]], "relaxed_in": "r²SCAN", "starting_structure": "a calculated one from the Open Quantum Materials Database"}, "values": {"gap_slope_with_pressure_meV_per_GPa": null, "gap_slope_with_log_volume_eV": null, "least_direct_gap_slope_with_log_volume_eV": -2.72, "hydrostatic_bulk_modulus_GPa": null}, "ground_state": {"method": "r²SCAN", "program": "dft", "energy_above_hull_meV_per_atom": 16, "band_gap_eV": 1.48, "band_gap_with_spin_orbit_eV": 1.45, "magnetic_order": "none"}, "notes_on_the_results": {"notes": ["With 2% less and more volume (steps of 0.02 in ln V), and the shape and atoms relaxed, the pressure changes by +0.78 and −0.70 GPa, which is a bulk modulus of 37.0 GPa. Each 1% of volume changes a by 0.49%, b by 0.26% and c by 0.25%. Since layers, chains and molecules are too easily squeezed without dispersion forces, that modulus can't be trusted, and nor can a slope per GPa, so neither counts as a result.", "The r²SCAN gap changes by +64 meV when squeezed and by −54 meV when stretched. Those make no single slope, as the top of the valence bands moves to another k-point when squeezed. The squeezed side alone gives a dE/d ln V of −3.22 eV and the stretched side −2.71, and neither counts as a result.", "The least direct gap changes by +57 meV when squeezed and by −52 meV when stretched, so its dE/d ln V is −2.72 eV and its dE/dP is 73.6 meV per GPa.", "The remaining notes are on the crystal's structure and ground state.", "The crystal lies 16 meV per atom above another structure of this formula, a measured one (COD 9002733) in space group C2/c."]}, "run_times": {"this_property": ["r²SCAN relaxation in a fixed cell, 6 runs (16 atoms, 100 k-points): from 8 s (3 steps) to 39 s (7 steps) on 16 vCPUs, summing to 2.0 min.", "r²SCAN single point with band energies, 3 runs (16 atoms, 24 k-points): from 4 s to 7 s (both of those: bands at 37 k-points) on 16 vCPUs (AMD EPYC), summing to 16 s.", "Together these used 36 vCPU-minutes."]}}